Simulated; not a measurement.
{"formula": "RbLaTa2O7", "space_group": "P4/mmm", "property": "a calculation that gave no result", "of": {"calculation": "band gap's change with temperature"}, "method": {"name": "the non-adiabatic theory of Allen, Heine and Cardona, with r²SCAN's electrons and harmonic phonons from displaced atoms in a supercell", "program": "VASP 6.6.1, and our DFT code for the ground state and the response to a field"}, "notes": ["The remaining notes are on the crystal's structure and ground state.", "The gap in r²SCAN is typically 20 to 30% too narrow, by our tests."], "structure": {"cell": {"a": 3.876, "c": 11.238}, "sites": [["Rb", "1a", 0, 0, 0], ["La", "1b", 0, 0, 0.5], ["Ta", "2h", 0.5, 0.5, 0.2961], ["O", "1d", 0.5, 0.5, 0.5], ["O", "2h", 0.5, 0.5, 0.1375], ["O", "4i", 0, 0.5, 0.3345]], "relaxed_in": "r²SCAN", "starting_structure": "a calculated one from the Materials Project"}, "ground_state": {"method": "r²SCAN", "program": "our DFT code", "energy_above_hull_meV_per_atom": 14, "magnetic_order": "none"}, "notes_on_the_results": {"notes": ["In VASP's runs for the vibrations, its electrons didn't reach self-consistency within our tolerance and number of steps."]}, "run_times": {"this_calculation": ["Our DFT code, r²SCAN single point (11 atoms, 100 k-points): 7 s on 4 vCPUs (AMD EPYC).", "Our DFT code, r²SCAN DFPT permittivity and Born charges with their ground state (11 atoms, 100 k-points, further k-points of its own for the field's response): 11 s on 16 vCPUs (AMD EPYC).", "The learned potential PET-MAD, relaxation, and quasi-harmonic phonons in supercells (11-atom unit cell): 3.4 min on 4 vCPUs (AMD EPYC).", "The learned potential PET-OMat, relaxation, and quasi-harmonic phonons in supercells (11-atom unit cell): 1.8 min on 4 vCPUs (AMD EPYC)."]}}